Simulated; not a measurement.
{"formula": "CaGaGe", "space_group": "Imm2", "property": "electric field gradients and quadrupole couplings", "method": {"name": "r²SCAN", "program": "dft", "known_error": "In our tests on 74 crystals, 83 quadrupole couplings of various elements lay typically 10% from the measured ones, and within 25% four times in five, though small ones can be far off."}, "notes": ["The gradients are for atoms at rest. Vzz is the tensor's principal value of largest size. A coupling is the size of eQVzz/h, for the isotope's tabulated quadrupole moment Q (Stone, IAEA, INDC(NDS)-0833, 2021). A site's number counts its element's sites in the structure's order."], "caution": "Some of these results are doubtful; see the notes after them.", "values": {"sites": {"Ca1": {"Vzz_1e21_V_per_m2": -1.43, "asymmetry": 0.28, "isotope": "43Ca", "quadrupole_coupling_size_MHz": 1.41, "highest_NQR_line_MHz": 0.301}, "Ca2": {"Vzz_1e21_V_per_m2": -1.64, "asymmetry": 0.01, "isotope": "43Ca", "quadrupole_coupling_size_MHz": 1.62, "highest_NQR_line_MHz": 0.346}, "Ga": {"Vzz_1e21_V_per_m2": 1.99, "asymmetry": 0.03, "Vzz_axis": "at 73° to its shortest bond (to Ge)", "isotope": "69Ga", "quadrupole_coupling_size_MHz": 8.22, "highest_NQR_line_MHz": 4.11}, "Ge": {"Vzz_1e21_V_per_m2": -6.06, "asymmetry": 0.18, "isotope": "73Ge", "quadrupole_coupling_size_MHz": 28.7, "highest_NQR_line_MHz": 4.77}}}, "structure": {"cell": {"a": 4.189, "b": 8.726, "c": 7.287}, "sites": [["Ca", "2a", 0, 0, 0], ["Ca", "2b", 0, 0.5, 0.0293], ["Ga", "4d", 0, 0.2033, 0.3421], ["Ge", "4d", 0, 0.2435, 0.6764]], "relaxed_in": "r²SCAN", "starting_structure": "a calculated one from the Alexandria database"}, "ground_state": {"method": "r²SCAN", "program": "dft", "energy_above_hull_meV_per_atom": 43, "magnetic_order": "none"}, "notes_on_the_results": {"notes": ["Among the atoms of Ga, Vzz lies along 2 different directions.", "By Löwdin's projections, Ga's p orbital along the axis of Vzz holds 0.84 electrons, and the two across it 0.73 each on average. These counts move charge from anions to cations, so they compare only between sites with like neighbours, and to about 0.03 electron. In our tests an imbalance of under 0.2 electron followed the gradient poorly.", "At Ca1, Ca2 and Ge, a coarser mesh of k-points may change the gradient by up to a quarter, or by 0.04 × 10²¹ V/m² where it is small.", "The remaining notes are on the crystal's structure and ground state.", "The crystal lies 43 meV per atom above another structure of this formula, a measured one (COD 1539877) in space group P6_3/mmc."]}, "run_times": {"this_property": ["r²SCAN single point with electric field gradients, 2 runs (6 atoms): 12 s (1,536 k-points) and 25 s (2,880 k-points) on 16 vCPUs.", "r²SCAN single point (6 atoms, 720 k-points): 35 s on 4 vCPUs (Intel Xeon).", "Together these used 12 vCPU-minutes."]}}